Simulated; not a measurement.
{"formula": "CaHfCu2", "space_group": "P4/mmm", "property": "plasma frequency and Fermi velocity", "method": {"name": "r²SCAN", "program": "The DFT code and BoltzTraP2 26.3.1", "known_error": "In our tests on 28 metals, its plasma frequencies missed the measured ones by 13% in the median and were mostly too high, most of all in the magnets Fe and FeSn, at 1.7 and 2.6 times the measured."}, "notes": ["BoltzTraP2 interpolated the bands from 252 irreducible k-points. The sums over the Fermi surface are at 300 K, without spin–orbit coupling. The plasma frequency is Drude's, unscreened. All electrons are taken to have one mean free path λ, which isn't calculated. Correlations that make electrons heavier are left out."], "values": {"plasma_frequency_eV": 4.2, "rms_fermi_velocity_1e5_m_per_s": 4.61, "resistivity_times_mean_free_path_1e-16_ohm_m2": 13.6, "lowest_plasma_frequency_eV": 2.35, "highest_plasma_frequency_eV": 4.86, "resistivity_times_mean_free_path_along_best_axis_1e-16_ohm_m2": 10.4, "resistivity_times_mean_free_path_along_worst_axis_1e-16_ohm_m2": 34.4}, "structure": {"cell": {"a": 3.341, "c": 6.876}, "sites": [["Ca", "1a", 0, 0, 0], ["Hf", "1b", 0, 0, 0.5], ["Cu", "2h", 0.5, 0.5, 0.304]], "relaxed_in": "r²SCAN", "starting_structure": "a calculated one from the Alexandria database"}, "ground_state": {"method": "r²SCAN", "program": "dft", "energy_above_hull_meV_per_atom": 82, "magnetic_order": "none"}, "notes_on_the_results": {"notes": ["The plasma frequency is 4.86 eV in the ab plane and 2.35 along c, with a root mean square of 4.20. On their own k-mesh, these sums have 0.61 states per eV and atom at the Fermi level.", "The resistivity times λ is 10.4 × 10⁻¹⁶ Ω m² in the ab plane and 34.4 along c, with a harmonic mean of 13.6."]}, "run_times": {"this_property": ["r²SCAN single point with band energies, 3 runs (4 atoms, 576 k-points): from 9 s (bands at 105 k-points) to 34 s (bands at 252 k-points) on 4 vCPUs (Intel Xeon), summing to 62 s.", "BoltzTraP2, band interpolation and Boltzmann transport, 2 runs (4 atoms, 4 bands): 4 s (105 irreducible k-points) and 5 s (252 irreducible k-points) on 4 vCPUs (AMD EPYC).", "Together these used 4.7 vCPU-minutes."]}}